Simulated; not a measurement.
{"material": "amorphous SiO₂/largely crystalline HfO₂ with an oxide layer of 75% Ta and 25% Li", "family": "dipole layers between amorphous silica and largely crystalline hafnia", "design": {"dopant": "Li", "codopant": "Ta", "share": 75}, "added_cations_1e14_per_cm2": {"Li": 1.81, "Ta": 5.44}, "method": "Learned potentials made this structure. NEP89 quenched the two films, and PET-MAD relaxed them, and then, with every mass set to 25 u, melted the middle of the stack at 5000 K, held it at 3200 K for 4.5 ps, cooled it to 1400 K in 9 ps and then to 100 K, and relaxed it. r²SCAN at 500 eV (PAW, Γ point, dipole correction) then relaxed it for up to 12 steps, towards 0.12 eV/Å. Atoms tagged 0 stayed where the potentials put them, and those tagged 2 moved as one body. The undoped stacks' and crystalline oxides' values were calculated beforehand in the DFT code, with the same PAW files. A threshold shift is the vacuum step of a blank, which is the same stack with a layer of HfO₂, less this stack's.", "check_against_measurements": "This method missed its check: for six elements, differences between mean shifts were 0.32 V off, where 0.25 was allowed and predicting no change gives 0.44. That supports a large change's direction, and not its size. The other quantities are unchecked. No measured shift was compared for Li.", "limits": "There is no silicon channel, gate metal or fixed charge, and the layer was put at the interface by hand. The potentials have no explicit long-range electrostatics. PET-MAD's energies favour large dipoles more than r²SCAN's do, so it probably exaggerates differences between layers. The slab's free faces can set its gap. The melt's height is fixed by an assumed volume for each oxide, which the added thickness mostly repeats.", "note": "This is one small glass. Its step scatters from glass to glass by 0.6 to 1.2 V, depending on the layer, so only the mean of many is a prediction. A state's shares are as the DFT code divides it among the atoms, and another division would give other shares.", "zero_of_the_shifts": "The blank only adds HfO₂ to HfO₂, which should shift nothing, yet its vacuum step lies 0.26 ± 0.05 V from that of the stack with no layer, for an unknown cause. So the zero of these shifts is unsure by about that much, and those from the blank were mostly more negative than the measured ones.", "threshold_shift_of_all_cells_V": {"mean": -0.517, "standard_error": 0.08, "cells": 126, "mean_from_the_stack_with_no_layer": -0.257}, "r2SCAN": {"vacuum_step_hafnia_less_silica_eV": -0.633, "slab_gap_eV": 3.705, "highest_filled_state_shares": {"Si": 0.0, "O": 0.95, "Hf": 0.04, "Ta": 0.0, "Li": 0.0}, "lowest_empty_state_shares": {"Si": 0.01, "O": 0.35, "Hf": 0.04, "Ta": 0.6, "Li": 0.0}, "threshold_shift_V": -0.785, "largest_force_left_eV_per_angstrom": 0.47, "dopants": {"Li": {"effective_coordination_number": 3.58, "oxygen_bond_angstrom": 2.037, "share_of_its_oxygens_on_Si": 0.5, "share_of_its_oxygens_on_Hf": 0.25}, "Ta": {"effective_coordination_number": 4.84, "oxygen_bond_angstrom": 1.934, "share_of_its_oxygens_on_Si": 0.46, "share_of_its_oxygens_on_Hf": 0.42}}, "Si_O_Si_bridges": 41, "oxygens_on_one_Si": 14, "O_O_bonds": 0}, "structure_from_the_learned_potentials": {"cell_angstrom": [10.5, 10.5, 29.0], "elements": "Si O O Si Si Si Si O O Si Si O Si O O O O O O Si O O Si O O O O Si O Si O Si O O O O O O Si O O O Si O Si O Si Si O Si O Si Si O O Si O O O O O O O Si O Si O O O O O O O O O Hf Hf Hf O O O Hf O Hf O Hf O Hf Hf Hf O O O Hf O O Hf Hf O O Hf Hf O O O Hf O O Hf O O Hf O O O O O Hf Hf O O Hf O O Hf O O Hf Hf O O O O O O O O O O O Hf O O O O O O O O O O O Ta O Ta O Ta O Li O O Ta Li O Ta O Ta O", "tags": "000110000011010101110110011001011111011101001111100011011110010010101010121212222212222122112112112121211122111211212122112212222111211211211122111111111111111111111111", "positions_angstrom": [[0.76, 0.581, 5.898], [4.452, 4.374, 8.063], [8.65, 3.185, 6.787], [3.119, 4.359, 11.905], [0.253, 4.545, 12.295], [4.683, 7.5, 6.597], [5.706, 1.906, 5.99], [0.191, 9.733, 6.604], [2.17, 0.05, 5.245], [8.631, 1.666, 6.198], [6.958, 4.507, 12.366], [5.019, 7.977, 10.357], [9.533, 9.768, 7.747], [10.089, 6.007, 12.301], [4.379, 6.017, 5.984], [0.715, 4.161, 13.792], [1.183, 1.844, 6.823], [1.472, 0.316, 10.816], [9.857, 3.443, 11.52], [7.953, 0.832, 11.268], [5.341, 3.475, 5.725], [5.796, 9.894, 8.718], [8.813, 3.58, 10.3], [3.704, 10.429, 7.5], [3.813, 7.754, 7.953], [6.174, 9.348, 13.37], [1.6, 4.468, 11.424], [9.352, 4.511, 7.39], [2.787, 3.875, 6.087], [3.195, 6.56, 13.936], [4.206, 8.718, 5.607], [0.76, 3.729, 15.337], [10.197, 9.717, 9.233], [2.707, 10.455, 14.868], [9.814, 2.969, 15.526], [7.246, 9.854, 10.724], [7.197, 1.58, 5.447], [6.271, 5.889, 12.817], [3.253, 4.433, 9.171], [7.75, 4.711, 10.942], [8.646, 0.603, 7.44], [3.866, 3.874, 10.547], [1.56, 3.396, 7.034], [2.054, 3.38, 8.579], [3.64, 7.552, 9.529], [3.509, 5.796, 12.528], [2.926, 10.164, 10.701], [4.927, 2.682, 13.297], [2.627, 8.727, 9.973], [7.62, 7.162, 7.746], [9.89, 1.242, 5.204], [4.726, 0.668, 8.53], [6.342, 8.836, 9.81], [3.413, 3.196, 12.998], [8.622, 8.436, 7.743], [0.086, 9.954, 10.808], [7.181, 7.418, 9.339], [3.926, 0.766, 9.939], [7.341, 4.697, 16.434], [9.582, 4.357, 8.986], [0.354, 4.46, 6.755], [0.152, 8.673, 11.826], [4.675, 0.869, 5.27], [4.265, 4.461, 6.439], [9.506, 0.439, 11.43], [3.661, 10.243, 5.875], [3.006, 6.032, 9.567], [8.454, 5.859, 7.162], [1.713, 7.249, 13.89], [5.608, 1.663, 7.607], [8.043, 2.144, 10.156], [6.298, 7.531, 6.859], [2.2, 3.529, 19.04], [6.575, 1.564, 23.793], [7.194, 7.648, 15.455], [5.137, 1.563, 22.268], [6.284, 1.214, 17.678], [10.393, 5.058, 22.263], [6.25, 10.312, 21.981], [9.02, 5.057, 23.732], [3.724, 6.818, 21.788], [10.387, 1.563, 22.265], [10.164, 6.803, 17.961], [5.135, 8.564, 22.273], [3.722, 10.316, 21.785], [7.723, 10.312, 23.366], [8.982, 3.303, 21.78], [3.722, 6.895, 19.687], [7.725, 6.811, 23.366], [7.726, 3.308, 23.364], [0.927, 4.831, 16.468], [2.083, 6.362, 18.737], [3.764, 8.568, 23.745], [0.72, 4.728, 18.444], [7.641, 5.121, 19.705], [8.976, 6.813, 21.781], [3.62, 10.269, 19.743], [9.024, 10.218, 19.425], [1.323, 8.563, 23.793], [9.56, 3.541, 18.255], [2.473, 6.813, 23.37], [8.438, 3.019, 19.706], [6.258, 3.311, 21.972], [2.422, 0.46, 18.347], [7.732, 8.613, 19.926], [4.076, 3.306, 19.384], [1.009, 3.311, 21.972], [6.581, 5.059, 23.793], [9.048, 7.916, 16.35], [4.922, 10.138, 18.179], [9.686, 9.051, 14.704], [2.474, 3.311, 23.367], [4.383, 4.467, 17.534], [2.481, 8.588, 19.888], [1.002, 6.813, 21.98], [4.983, 8.587, 20.158], [1.0, 10.314, 21.979], [8.894, 6.794, 19.666], [2.47, 10.314, 23.369], [9.016, 8.563, 23.736], [7.54, 1.197, 19.333], [6.336, 8.562, 18.509], [3.766, 1.563, 23.742], [3.731, 3.309, 21.784], [6.369, 5.251, 18.142], [6.25, 6.814, 21.982], [1.329, 5.06, 23.793], [10.387, 8.564, 22.265], [5.142, 5.06, 22.269], [10.255, 5.276, 20.181], [7.642, 7.022, 17.922], [10.277, 8.514, 20.116], [8.972, 10.314, 21.779], [5.104, 6.925, 18.188], [4.972, 9.932, 15.763], [6.576, 8.562, 23.796], [4.672, 1.53, 20.107], [5.292, 3.353, 14.77], [1.323, 1.566, 23.794], [9.912, 1.468, 20.119], [1.107, 8.252, 18.429], [2.137, 2.836, 15.578], [3.769, 5.062, 23.738], [9.016, 1.558, 23.738], [2.525, 8.731, 17.024], [4.32, 1.928, 16.973], [6.344, 3.178, 18.572], [9.754, 6.6, 15.067], [3.51, 9.8, 12.155], [7.461, 1.238, 12.697], [4.364, 7.719, 14.058], [8.274, 7.699, 12.868], [3.318, 10.391, 16.651], [4.882, 1.124, 13.5], [4.328, 9.873, 13.875], [10.021, 9.383, 17.724], [10.323, 7.658, 13.524], [7.23, 1.802, 16.0], [8.599, 6.683, 11.188], [5.861, 3.353, 12.186], [4.788, 5.084, 20.081], [6.639, 7.572, 13.717], [7.986, 10.391, 13.821], [7.912, 4.048, 13.616], [3.809, 3.686, 15.934], [3.415, 5.386, 15.089], [7.997, 3.361, 15.365], [7.476, 9.934, 17.594]]}, "structure_after_r2SCAN": {"cell_angstrom": [10.5, 10.5, 29.0], "elements": "Si O O Si Si Si Si O O Si Si O Si O O O O O O Si O O Si O O O O Si O Si O Si O O O O O O Si O O O Si O Si O Si Si O Si O Si Si O O Si O O O O O O O Si O Si O O O O O O O O O Hf Hf Hf O O O Hf O Hf O Hf O Hf Hf Hf O O O Hf O O Hf Hf O O Hf Hf O O O Hf O O Hf O O Hf O O O O O Hf Hf O O Hf O O Hf O O Hf Hf O O O O O O O O O O O Hf O O O O O O O O O O O Ta O Ta O Ta O Li O O Ta Li O Ta O Ta O", "tags": "000110000011010101110110011001011111011101001111100011011110010010101010121212222212222122112112112121211122111211212122112212222111211211211122111111111111111111111111", "positions_angstrom": [[0.76, 0.581, 5.898], [4.452, 4.374, 8.063], [8.65, 3.185, 6.787], [3.013, 4.288, 11.825], [0.219, 4.483, 12.119], [4.683, 7.5, 6.597], [5.706, 1.906, 5.99], [0.191, 9.733, 6.604], [2.17, 0.05, 5.245], [8.631, 1.666, 6.198], [6.786, 4.454, 12.095], [4.975, 8.002, 10.352], [9.533, 9.768, 7.747], [10.144, 5.971, 12.064], [4.379, 6.017, 5.984], [0.718, 4.116, 13.6], [1.183, 1.844, 6.823], [1.42, 0.31, 10.832], [9.728, 3.396, 11.467], [7.921, 0.866, 11.41], [5.341, 3.475, 5.725], [5.82, 9.923, 8.744], [8.722, 3.551, 10.234], [3.704, 10.429, 7.5], [3.813, 7.754, 7.953], [6.161, 9.162, 13.367], [1.537, 4.257, 11.222], [9.352, 4.511, 7.39], [2.787, 3.875, 6.087], [3.009, 6.481, 13.867], [4.206, 8.718, 5.607], [0.627, 3.42, 15.044], [10.15, 9.764, 9.239], [2.667, 10.198, 14.688], [9.709, 2.585, 15.005], [7.118, 9.938, 10.874], [7.197, 1.58, 5.447], [5.913, 5.738, 12.488], [3.237, 4.445, 9.151], [7.626, 4.714, 10.704], [8.646, 0.603, 7.44], [3.876, 3.891, 10.515], [1.56, 3.396, 7.034], [2.054, 3.38, 8.579], [3.601, 7.556, 9.516], [3.219, 5.756, 12.433], [2.851, 10.132, 10.623], [4.895, 2.484, 13.013], [2.544, 8.732, 9.84], [7.62, 7.162, 7.746], [9.89, 1.242, 5.204], [4.726, 0.668, 8.53], [6.318, 8.878, 9.869], [3.402, 3.154, 12.932], [8.622, 8.436, 7.743], [0.02, 9.964, 10.821], [7.182, 7.478, 9.355], [3.878, 0.75, 9.917], [7.342, 3.973, 16.075], [9.582, 4.357, 8.986], [0.354, 4.46, 6.755], [0.034, 8.641, 11.752], [4.675, 0.869, 5.27], [4.265, 4.461, 6.439], [9.462, 0.46, 11.47], [3.661, 10.243, 5.875], [2.971, 6.037, 9.542], [8.454, 5.859, 7.162], [1.558, 7.19, 13.877], [5.608, 1.663, 7.607], [7.917, 2.111, 10.23], [6.298, 7.531, 6.859], [2.185, 3.067, 18.694], [6.481, 1.016, 23.521], [7.011, 7.029, 15.191], [5.043, 1.015, 21.995], [6.221, 0.612, 17.104], [10.298, 4.511, 21.991], [6.155, 9.764, 21.708], [8.926, 4.509, 23.459], [3.629, 6.271, 21.516], [10.293, 1.015, 21.992], [10.036, 6.38, 17.711], [5.04, 8.017, 22.001], [3.627, 9.768, 21.512], [7.628, 9.764, 23.093], [8.887, 2.755, 21.508], [3.662, 6.319, 19.398], [7.631, 6.263, 23.093], [7.631, 2.76, 23.091], [0.732, 4.438, 16.242], [2.016, 5.875, 18.401], [3.67, 8.02, 23.473], [0.66, 4.205, 18.203], [7.596, 4.534, 19.357], [8.881, 6.265, 21.508], [3.563, 9.742, 19.502], [9.031, 9.699, 19.26], [1.229, 8.015, 23.52], [9.553, 2.959, 18.016], [2.378, 6.265, 23.097], [8.327, 2.433, 19.348], [6.164, 2.763, 21.7], [2.379, 0.145, 18.188], [7.674, 8.108, 19.572], [4.069, 2.697, 18.935], [0.914, 2.763, 21.7], [6.486, 4.511, 23.521], [8.797, 7.668, 16.202], [4.808, 9.608, 17.887], [9.322, 8.89, 14.539], [2.38, 2.763, 23.094], [4.367, 4.054, 17.163], [2.414, 8.065, 19.572], [0.907, 6.265, 21.707], [4.898, 8.039, 19.886], [0.905, 9.766, 21.706], [8.808, 6.252, 19.386], [2.376, 9.766, 23.097], [8.922, 8.015, 23.463], [7.564, 0.532, 18.711], [6.222, 8.01, 18.211], [3.671, 1.016, 23.469], [3.636, 2.762, 21.512], [6.369, 4.675, 17.747], [6.156, 6.266, 21.709], [1.234, 4.512, 23.52], [10.292, 8.016, 21.993], [5.047, 4.512, 21.996], [10.201, 4.786, 19.901], [7.547, 6.463, 17.638], [10.23, 7.966, 19.857], [8.877, 9.766, 21.506], [5.049, 6.383, 17.911], [4.979, 10.048, 15.544], [6.482, 8.014, 23.523], [4.629, 0.988, 19.861], [5.316, 3.005, 14.539], [1.229, 1.018, 23.522], [9.82, 0.949, 19.884], [1.036, 7.734, 18.151], [2.036, 2.551, 15.261], [3.675, 4.514, 23.465], [8.921, 1.01, 23.466], [2.446, 8.436, 16.784], [4.187, 1.603, 16.834], [6.301, 2.592, 18.214], [9.67, 6.445, 14.874], [3.43, 9.59, 12.019], [7.586, 1.332, 12.926], [4.216, 7.606, 13.954], [8.134, 7.371, 12.631], [3.227, 10.13, 16.505], [4.788, 0.925, 13.043], [4.282, 9.698, 13.697], [9.944, 8.978, 17.518], [10.163, 7.546, 13.41], [7.249, 1.186, 15.55], [8.621, 6.612, 10.94], [5.839, 3.153, 11.914], [4.693, 4.496, 19.757], [6.5, 7.304, 13.492], [7.783, 10.314, 14.159], [7.773, 4.098, 13.318], [3.703, 3.437, 15.557], [3.319, 5.217, 14.931], [7.859, 2.801, 14.749], [7.258, 9.143, 16.914]]}, "run_times": ["melt and quench of 2 cells with the learned potential PET-MAD, 64 runs (168 atoms): 2,199 to 11,601 s each on 4 vCPUs (AMD EPYC, Intel Xeon).", "r²SCAN relaxation, 127 runs (168 atoms): 124 to 690 s each on 16 vCPUs (AMD EPYC, Intel Xeon).", "HSE06 single point, 4 runs (168 atoms): 436 to 1,161 s each on 16 vCPUs (AMD EPYC, Intel Xeon)."]}